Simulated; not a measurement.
{"material": "amorphous Ta₀.₆Sc₀.₄O₂.₁ on monolayer MoS₂", "family": "amorphous insulators on monolayer channels", "design": {"channel": "MoS2", "host": "Ta", "guest": "Sc", "share": 0.4, "nitrogen": 0}, "what": "one periodic stack of amorphous Ta₀.₆Sc₀.₄O₂.₁ and monolayer MoS₂, with two interfaces", "formula": "Mo12Sc14Ta22H8O80S24", "method": "A stack is periodic, with one perfect trigonal prismatic sheet of 12 formula units between the two faces of a film of the insulator. The film was melted and quenched alone by the learned potential PET-MAD, with every mass set to 25 u, and four hydrogens on each face, which extra anions balance (two H₂O in an oxide). Restraints kept it within 21 Å, the anions apart, and each hydrogen on an anion near its face. That potential, with D3's dispersion, laid the sheet on the film and set the stack's height. Then r²SCAN+rVV10 relaxed its atoms for up to about eight steps at Γ, and r²SCAN at one other k-point lined up the sheet and the film's middle by the potentials at their atoms. The insulator's edges are medians over 6 cells of the glass alone, which PET-MAD quenched and r²SCAN relaxed. They are from PBE0 with 1/ε∞ of exact exchange, in one snapshot of PET-MAD's zero-point and 300 K vibrations. The sheet is cut from the 2H crystal, as r²SCAN+rVV10 relaxes that. Its edges are the free sheet's in HSE06, each moved as spin–orbit coupling moves r²SCAN's. The code is our DFT code, but for the crystal, the spin–orbit shifts and the glass's ε∞, which are VASP's.", "check_against_measurements": {"summary": "This method failed its check, against 20 barriers for holes by photoemission on MoS₂ and WS₂ of one or more layers. A change of insulator was 1.31 eV off (root mean square), where 0.5 was allowed and predicting no change gives 1.28. The values were 1.0 eV off, and the worst, one each of TiO₂ and ZnO, 2.5 eV. Three changes of channel on silica were 0.95 eV off, against 0.57. Six conduction edges by internal photoemission were from 0.4 eV too low to 1.4 eV too high. These figures are from before hydrogen was tethered to the anions in the melt. The channel's gap, which the barrier for electrons subtracts, is unchecked, as are the density, the permittivity and the bonds.", "properties": {}}, "caveats": ["The barriers rest on the dipoles of the film's faces, which the potential and the assumed amount of hydrogen set, and the standard errors leave that out. The potential feels no long-range field, and nothing keeps a film unpolarised. So a stack's barriers are for the film's middle, between faces whose own can differ by 2 eV. An insulator that is grown on a sheet may meet it quite differently, and its screening of the sheet's gap isn't included.", "A stack has a gap if r²SCAN gives it over 0.3 eV at its one k-point. The others are averaged in, and the mean is unsound if they are the majority.", "By our own rule, a cell is partly crystallised if its cations' strongest Bragg peak is over half a perfect crystal's. Glassy ones have 0.15 to 0.4 of it, and some lie between.", "The hybrid's gaps of these glasses can miss those of real films by about 2 eV either way. Silica's is 9.9 eV against a measured 8.9 (Afanas'ev and Stesmans, 2000).", "The quick quench leaves defects in some films, such as molecules of water, or silicon with under four anions."], "this_stack": {"electron_barrier_ev": 1.436, "hole_barrier_ev": 2.361, "r2scan_gap_at_one_k_point_ev": 2.135}, "mean_of_all_stacks": {"electron_barrier_ev": 1.823, "hole_barrier_ev": 1.975, "percent_with_a_gap": 100.0}, "partly_crystallised": false, "strongest_bragg_peak_of_the_cations": 0.296, "closest_pair_across_without_hydrogen": {"atoms": "S–O", "angstrom": 3.03}, "hydrogens_on_no_anion": 0, "oxygens_with_two_or_more_hydrogens": 2, "quench_ps": 15.0, "structure_from_learned_potential": {"lattice_angstrom": [[11.0, 0.0, 0.0], [-5.5, 9.526, 0.0], [0.0, 0.0, 25.304]], "sites_fractional": [["Mo", 0.1638, 0.6759, 0.0699], ["S", 0.831, 0.3433, 0.0086], ["S", 0.8309, 0.3433, 0.1315], ["Mo", 0.3312, 0.0116, 0.0696], ["S", 0.9974, 0.6765, 0.0088], ["S", 0.9975, 0.6759, 0.1316], ["Mo", 0.1645, 0.1767, 0.0703], ["S", 0.8308, 0.8445, 0.0104], ["S", 0.8315, 0.8437, 0.1325], ["Mo", 0.331, 0.5093, 0.0703], ["S", 0.9975, 0.176, 0.0092], ["S", 0.9986, 0.178, 0.132], ["Mo", 0.4987, 0.8439, 0.0705], ["S", 0.1645, 0.5094, 0.0086], ["S", 0.1633, 0.5088, 0.1313], ["Mo", 0.4979, 0.3432, 0.07], ["S", 0.1639, 0.0104, 0.0086], ["S", 0.1651, 0.0109, 0.1317], ["Mo", 0.6648, 0.6763, 0.0709], ["S", 0.3309, 0.3428, 0.0088], ["S", 0.3316, 0.3434, 0.1317], ["Mo", 0.8313, 0.0108, 0.0712], ["S", 0.4984, 0.6773, 0.0096], ["S", 0.4983, 0.6766, 0.1318], ["Mo", 0.6644, 0.1769, 0.0701], ["S", 0.3318, 0.8437, 0.0087], ["S", 0.3307, 0.8457, 0.1304], ["Mo", 0.8307, 0.5094, 0.0701], ["S", 0.4983, 0.1774, 0.0084], ["S", 0.4978, 0.1771, 0.1313], ["Mo", 0.9982, 0.8435, 0.0706], ["S", 0.6647, 0.5106, 0.0088], ["S", 0.6645, 0.5092, 0.1318], ["Mo", 0.9971, 0.3427, 0.07], ["S", 0.6653, 0.0102, 0.0091], ["S", 0.6642, 0.0111, 0.132], ["Ta", 0.698, 0.3036, 0.3685], ["O", 0.6167, 0.9117, 0.7015], ["O", 0.2217, 0.3608, 0.7312], ["Ta", 0.0219, 0.8033, 0.8463], ["O", 0.117, 0.6671, 0.2793], ["Ta", 0.5039, 0.3783, 0.5977], ["Ta", 0.0728, 0.5255, 0.5778], ["O", 0.9222, 0.3625, 0.3801], ["O", 0.1884, 0.6467, 0.3799], ["O", 0.1556, 0.4635, 0.3182], ["O", 0.3762, 0.057, 0.6611], ["Ta", 0.5765, 0.7443, 0.4529], ["O", 0.503, 0.5534, 0.6404], ["Sc", 0.3589, 0.8301, 0.53], ["O", 0.418, 0.2826, 0.4636], ["O", 0.6108, 0.8542, 0.3865], ["O", 0.9187, 0.6104, 0.8263], ["O", 0.3863, 0.5706, 0.4392], ["O", 0.781, 0.859, 0.4619], ["O", 0.5178, 0.2705, 0.3553], ["O", 0.6881, 0.6149, 0.2837], ["O", 0.6823, 0.9081, 0.7935], ["Sc", 0.0217, 0.8701, 0.7272], ["O", 0.352, 0.1843, 0.573], ["O", 0.8265, 0.6849, 0.7401], ["O", 0.3131, 0.2989, 0.8292], ["Ta", 0.7634, 0.5237, 0.7773], ["Sc", 0.4793, 0.9486, 0.3892], ["O", 0.9302, 0.1492, 0.4163], ["O", 0.3791, 0.6428, 0.7087], ["O", 0.9693, 0.8975, 0.551], ["O", 0.4088, 0.808, 0.8213], ["O", 0.6666, 0.656, 0.3948], ["Sc", 0.2229, 0.0998, 0.635], ["O", 0.6522, 0.4915, 0.8436], ["O", 0.0695, 0.6938, 0.5739], ["O", 0.8319, 0.1237, 0.5142], ["O", 0.8794, 0.66, 0.4828], ["O", 0.5859, 0.1526, 0.7202], ["Sc", 0.5848, 0.6634, 0.5705], ["O", 0.6838, 0.8214, 0.8948], ["O", 0.1399, 0.1964, 0.5042], ["Ta", 0.2331, 0.6132, 0.4459], ["O", 0.4484, 0.5389, 0.8966], ["O", 0.2212, 0.1007, 0.7237], ["O", 0.661, 0.1205, 0.6254], ["O", 0.8898, 0.9479, 0.7016], ["O", 0.0537, 0.8889, 0.6491], ["O", 0.2581, 0.9529, 0.5293], ["Sc", 0.3386, 0.1803, 0.3914], ["O", 0.6814, 0.5451, 0.5765], ["O", 0.1174, 0.4122, 0.4469], ["O", 0.9791, 0.1748, 0.3135], ["O", 0.1335, 0.8006, 0.769], ["O", 0.6679, 0.1176, 0.3627], ["Ta", 0.9222, 0.938, 0.6186], ["O", 0.5867, 0.3045, 0.5412], ["Ta", 0.4471, 0.2124, 0.72], ["Ta", 0.8166, 0.0379, 0.7429], ["O", 0.6987, 0.8865, 0.2889], ["Ta", 0.4751, 0.4716, 0.8325], ["O", 0.7839, 0.4313, 0.3141], ["Ta", 0.4975, 0.9779, 0.6648], ["O", 0.2114, 0.8754, 0.866], ["O", 0.8391, 0.1907, 0.7029], ["O", 0.7286, 0.3524, 0.4424], ["O", 0.225, 0.2786, 0.3889], ["O", 0.9586, 0.145, 0.7886], ["Ta", 0.3163, 0.4725, 0.6732], ["Ta", 0.7636, 0.2996, 0.6722], ["O", 0.3783, 0.8617, 0.3255], ["O", 0.3869, 0.8744, 0.7304], ["O", 0.3992, 0.0972, 0.7882], ["O", 0.3972, 0.0547, 0.4332], ["O", 0.7311, 0.8749, 0.6017], ["O", 0.9395, 0.6726, 0.3764], ["Ta", 0.0569, 0.8035, 0.5101], ["O", 0.4041, 0.4404, 0.554], ["O", 0.8892, 0.8966, 0.3575], ["O", 0.243, 0.6051, 0.5315], ["O", 0.0457, 0.9158, 0.4509], ["Sc", 0.6738, 0.0092, 0.5586], ["Sc", 0.1581, 0.196, 0.778], ["O", 0.6041, 0.3319, 0.6581], ["O", 0.548, 0.3901, 0.7561], ["Sc", 0.2926, 0.3667, 0.4813], ["O", 0.4155, 0.8054, 0.4511], ["O", 0.5549, 0.8053, 0.5248], ["O", 0.4305, 0.859, 0.6077], ["Ta", 0.313, 0.9049, 0.7985], ["O", 0.5049, 0.6214, 0.7891], ["O", 0.047, 0.1229, 0.6188], ["O", 0.5998, 0.6058, 0.4925], ["Sc", 0.8033, 0.0272, 0.3473], ["Ta", 0.4982, 0.7819, 0.7601], ["O", 0.5264, 0.0403, 0.5212], ["O", 0.9551, 0.4216, 0.5255], ["O", 0.9179, 0.8058, 0.9033], ["Ta", 0.6285, 0.7185, 0.3238], ["Ta", 0.076, 0.3061, 0.3641], ["O", 0.3633, 0.3027, 0.6617], ["Sc", 0.96, 0.0521, 0.4818], ["Ta", 0.8737, 0.7745, 0.4106], ["Sc", 0.8931, 0.2933, 0.4617], ["O", 0.8118, 0.4133, 0.7368], ["Ta", 0.2837, 0.6738, 0.2997], ["Sc", 0.6894, 0.4852, 0.497], ["O", 0.437, 0.6302, 0.3176], ["O", 0.02, 0.9405, 0.8042], ["O", 0.157, 0.7293, 0.4738], ["Sc", 0.9894, 0.5494, 0.3357], ["Ta", 0.4234, 0.1352, 0.5073], ["O", 0.3469, 0.6894, 0.2288], ["O", 0.9114, 0.4242, 0.6303], ["O", 0.1956, 0.0086, 0.3378], ["O", 0.1847, 0.4744, 0.627], ["H", 0.2121, 0.9337, 0.3266], ["H", 0.2959, 0.7098, 0.2028], ["H", 0.0946, 0.973, 0.336], ["H", 0.7134, 0.5431, 0.2912], ["H", 0.5157, 0.6353, 0.9066], ["H", 0.6791, 0.8862, 0.9194], ["H", 0.8318, 0.8135, 0.9043], ["H", 0.6858, 0.8594, 0.8595]]}, "structure_after_r2scan": {"lattice_angstrom": [[11.0, 0.0, 0.0], [-5.5, 9.526, 0.0], [0.0, 0.0, 25.304]], "sites_fractional": [["Mo", 0.1896, 0.7045, 0.0722], ["S", 0.8565, 0.372, 0.0105], ["S", 0.8564, 0.3719, 0.134], ["Mo", 0.3568, 0.0398, 0.0721], ["S", 0.0239, 0.7054, 0.0107], ["S", 0.0235, 0.7047, 0.1342], ["Mo", 0.1899, 0.2052, 0.0727], ["S", 0.8572, 0.8733, 0.012], ["S", 0.8573, 0.8718, 0.1348], ["Mo", 0.3566, 0.5384, 0.0725], ["S", 0.0231, 0.2046, 0.011], ["S", 0.0237, 0.2062, 0.1346], ["Mo", 0.524, 0.8719, 0.0727], ["S", 0.1902, 0.5382, 0.0104], ["S", 0.1889, 0.5374, 0.1338], ["Mo", 0.5236, 0.3725, 0.0724], ["S", 0.1896, 0.0388, 0.0106], ["S", 0.1904, 0.0389, 0.1343], ["Mo", 0.6905, 0.7053, 0.0727], ["S", 0.3561, 0.3714, 0.011], ["S", 0.357, 0.3723, 0.1344], ["Mo", 0.8569, 0.0391, 0.0732], ["S", 0.5236, 0.7053, 0.0113], ["S", 0.5243, 0.7049, 0.1342], ["Mo", 0.6898, 0.2053, 0.0722], ["S", 0.3572, 0.8721, 0.0107], ["S", 0.3564, 0.8731, 0.1331], ["Mo", 0.8567, 0.5387, 0.0722], ["S", 0.5234, 0.2061, 0.0104], ["S", 0.5236, 0.2059, 0.134], ["Mo", 0.0239, 0.872, 0.0726], ["S", 0.6901, 0.5392, 0.0105], ["S", 0.6905, 0.5385, 0.1343], ["Mo", 0.0231, 0.3717, 0.0722], ["S", 0.6906, 0.038, 0.0109], ["S", 0.6897, 0.0391, 0.1345], ["Ta", 0.69, 0.2955, 0.3666], ["O", 0.6088, 0.9028, 0.7008], ["O", 0.2162, 0.3579, 0.73], ["Ta", 0.0111, 0.7865, 0.8469], ["O", 0.1095, 0.659, 0.2771], ["Ta", 0.4979, 0.3687, 0.5976], ["Ta", 0.0639, 0.515, 0.5764], ["O", 0.9121, 0.354, 0.3784], ["O", 0.1773, 0.6368, 0.3788], ["O", 0.146, 0.4561, 0.3163], ["O", 0.3672, 0.0484, 0.6615], ["Ta", 0.5663, 0.7341, 0.4528], ["O", 0.5001, 0.545, 0.6403], ["Sc", 0.3466, 0.8189, 0.5295], ["O", 0.4071, 0.274, 0.464], ["O", 0.6022, 0.8456, 0.3866], ["O", 0.9126, 0.596, 0.8241], ["O", 0.3766, 0.561, 0.4385], ["O", 0.7713, 0.8475, 0.4616], ["O", 0.5114, 0.2678, 0.3554], ["O", 0.6755, 0.607, 0.2838], ["O", 0.6749, 0.9004, 0.7932], ["Sc", 0.0078, 0.8529, 0.7271], ["O", 0.3445, 0.1749, 0.5736], ["O", 0.8161, 0.6672, 0.7362], ["O", 0.3075, 0.297, 0.8301], ["Ta", 0.7556, 0.5106, 0.7759], ["Sc", 0.4704, 0.9405, 0.3899], ["O", 0.9197, 0.1401, 0.4146], ["O", 0.3745, 0.6366, 0.7068], ["O", 0.9623, 0.8869, 0.5506], ["O", 0.3999, 0.797, 0.821], ["O", 0.6548, 0.6449, 0.3947], ["Sc", 0.2155, 0.0927, 0.6358], ["O", 0.6473, 0.4865, 0.8423], ["O", 0.0631, 0.684, 0.5721], ["O", 0.8211, 0.1134, 0.5122], ["O", 0.868, 0.6502, 0.4817], ["O", 0.5776, 0.1412, 0.7193], ["Sc", 0.5785, 0.6539, 0.5701], ["O", 0.6852, 0.8243, 0.8958], ["O", 0.1299, 0.1872, 0.5027], ["Ta", 0.223, 0.6031, 0.4445], ["O", 0.4503, 0.5434, 0.897], ["O", 0.2143, 0.0958, 0.7249], ["O", 0.6507, 0.1096, 0.6244], ["O", 0.8802, 0.9348, 0.7007], ["O", 0.0483, 0.8814, 0.6494], ["O", 0.2475, 0.9438, 0.5277], ["Sc", 0.3318, 0.1752, 0.3911], ["O", 0.6744, 0.5349, 0.5749], ["O", 0.1065, 0.4019, 0.4445], ["O", 0.9696, 0.1675, 0.312], ["O", 0.1278, 0.7936, 0.769], ["O", 0.6572, 0.1085, 0.3613], ["Ta", 0.9152, 0.928, 0.6181], ["O", 0.5777, 0.2943, 0.5403], ["Ta", 0.4397, 0.2025, 0.7202], ["Ta", 0.8093, 0.0265, 0.7421], ["O", 0.6821, 0.8781, 0.2885], ["Ta", 0.4708, 0.4687, 0.8338], ["O", 0.7752, 0.422, 0.3119], ["Ta", 0.4878, 0.9676, 0.6647], ["O", 0.203, 0.868, 0.8658], ["O", 0.8322, 0.1791, 0.7014], ["O", 0.72, 0.344, 0.4409], ["O", 0.2146, 0.2689, 0.3868], ["O", 0.9533, 0.134, 0.7871], ["Ta", 0.3117, 0.4666, 0.6715], ["Ta", 0.7558, 0.2873, 0.6712], ["O", 0.3627, 0.8552, 0.3272], ["O", 0.3793, 0.8658, 0.7305], ["O", 0.3931, 0.0886, 0.7881], ["O", 0.3901, 0.048, 0.4329], ["O", 0.7246, 0.8666, 0.6005], ["O", 0.9283, 0.662, 0.375], ["Ta", 0.0459, 0.7938, 0.5081], ["O", 0.3955, 0.4307, 0.555], ["O", 0.8721, 0.8837, 0.3555], ["O", 0.2326, 0.5912, 0.5294], ["O", 0.0346, 0.9052, 0.4493], ["Sc", 0.665, 0.9994, 0.5576], ["Sc", 0.1558, 0.198, 0.7772], ["O", 0.5963, 0.3209, 0.6573], ["O", 0.5403, 0.3799, 0.7554], ["Sc", 0.2838, 0.3604, 0.4826], ["O", 0.4058, 0.7945, 0.4507], ["O", 0.5447, 0.7948, 0.5247], ["O", 0.419, 0.849, 0.6074], ["Ta", 0.3058, 0.8963, 0.7994], ["O", 0.4999, 0.6141, 0.788], ["O", 0.0385, 0.1129, 0.6178], ["O", 0.5881, 0.594, 0.492], ["Sc", 0.7933, 0.0208, 0.345], ["Ta", 0.4909, 0.774, 0.7598], ["O", 0.5153, 0.0288, 0.5204], ["O", 0.9454, 0.4111, 0.5242], ["O", 0.9068, 0.7829, 0.9049], ["Ta", 0.6167, 0.7111, 0.3239], ["Ta", 0.0677, 0.2992, 0.3626], ["O", 0.3562, 0.2945, 0.6619], ["Sc", 0.9496, 0.0433, 0.4796], ["Ta", 0.8617, 0.7642, 0.4086], ["Sc", 0.883, 0.2842, 0.4598], ["O", 0.8025, 0.3974, 0.7364], ["Ta", 0.2763, 0.6693, 0.2989], ["Sc", 0.6788, 0.4741, 0.4952], ["O", 0.4243, 0.6196, 0.32], ["O", 0.991, 0.9103, 0.8045], ["O", 0.1492, 0.7207, 0.4729], ["Sc", 0.9801, 0.5403, 0.333], ["Ta", 0.4134, 0.1253, 0.5071], ["O", 0.3596, 0.7048, 0.2311], ["O", 0.9028, 0.4123, 0.6292], ["O", 0.2014, 0.999, 0.3378], ["O", 0.1794, 0.4682, 0.6257], ["H", 0.2266, 0.9287, 0.3273], ["H", 0.3463, 0.763, 0.2058], ["H", 0.1028, 0.9632, 0.33], ["H", 0.7001, 0.5342, 0.2897], ["H", 0.5185, 0.64, 0.907], ["H", 0.6856, 0.8924, 0.92], ["H", 0.8269, 0.8003, 0.907], ["H", 0.6877, 0.8614, 0.8602]]}, "definitions": "The barrier for holes is the channel's valence edge less the insulator's, and that for electrons is the insulator's conduction edge less the channel's. By our own rule, the glass's valence edge passes over one filled level for every 20 anions, which in oxides usually puts it 0.2 to 0.7 eV under the highest, and with nitrogen can put it further. Its conduction edge passes over up to as many empty levels that are spread over fewer than ten atoms.", "run_times": ["r²SCAN and HSE06 on the channel in our DFT code, 2 runs (3 to 12 atoms): 8 to 30 s each on 16 vCPUs (AMD EPYC, Intel Xeon).", "melt, quench and vibrations of the glass with PET-MAD, 6 runs (99 atoms): 2,067 to 2,148 s each on 4 vCPUs (AMD EPYC).", "r²SCAN relaxation of the glass in our DFT code, 6 runs (99 atoms): 135 to 538 s each on 16 vCPUs (AMD EPYC, Intel Xeon).", "levels of the glass in our DFT code, once with HSE06 and twice with dielectric-dependent PBE0, 6 runs (99 atoms): 218 to 419 s each on 16 vCPUs (AMD EPYC).", "melt and quench of the film with PET-MAD, 16 runs (124 atoms): 1,950 to 2,430 s each on 4 vCPUs (AMD EPYC).", "relaxation of the sheet on the film with PET-MAD and D3, 16 runs (160 atoms): 234 to 647 s each on 4 vCPUs (AMD EPYC, Intel Xeon).", "r²SCAN+rVV10 relaxation of the stack in our DFT code, 16 runs (160 atoms): 65 to 120 s each on 16 vCPUs (AMD EPYC, Intel Xeon)."]}